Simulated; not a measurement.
{"formula": "SrSe2", "space_group": "C2/c", "property": "band gap under pressure", "method": {"name": "r²SCAN+rVV10, from cells of slightly less and more volume with the shape and atoms relaxed, at 0 K", "program": "dft", "known_error": "In our tests of r²SCAN on nine mostly stiff crystals without moments, the gap's dE/d ln V was on average 1.0 eV from the measured one and its dE/dP 7 meV per GPa, though a soft crystal's error per GPa can be many times that."}, "caution": "Some of these results are doubtful; see the notes after them.", "structure": {"cell": {"a": 9.568, "b": 4.716, "c": 8.766, "beta": 119.12}, "sites": [["Sr", "4e", 0, 0.1253, 0.25], ["Se", "8f", 0.156, 0.3774, 0.0311]], "relaxed_in": "r²SCAN+rVV10", "starting_structure": "a calculated one from the Alexandria database"}, "values": {"gap_slope_with_pressure_meV_per_GPa": -17.0, "gap_slope_with_log_volume_eV": 0.67, "least_direct_gap_slope_with_log_volume_eV": 0.78, "hydrostatic_bulk_modulus_GPa": 39.4}, "ground_state": {"method": "r²SCAN+rVV10", "program": "dft", "energy_above_hull_meV_per_atom": 33, "band_gap_eV": 0.84, "magnetic_order": "none"}, "notes_on_the_results": {"notes": ["With 2% less and more volume (steps of 0.02 in ln V), and the shape and atoms relaxed, the pressure changes by +0.82 and −0.76 GPa, which is a bulk modulus of 39.4 GPa. Each 1% of volume changes a by 0.22%, b by 0.42% and c by 0.44%, and the angles too.", "The r²SCAN+rVV10 gap changes by −13 meV when squeezed and by +14 meV when stretched, so dE/d ln V is 0.67 eV and dE/dP is −17.0 meV per GPa.", "The least direct gap changes by −15 meV when squeezed and by +16 meV when stretched, so its dE/d ln V is 0.78 eV and its dE/dP is −19.7 meV per GPa.", "A slope of under 1 eV in the volume is within the method's error, so even its sign is unsure.", "The remaining notes are on the crystal's structure and ground state.", "Another structure of this formula, one built by analogy in space group I4/mcm, lies 27 meV per atom below the crystal.", "At its size, the gap in r²SCAN+rVV10 is typically 20 to 40% too narrow, by our tests, and can be under half the real one."]}, "run_times": {"this_property": ["r²SCAN+rVV10 relaxation in a fixed cell, 9 runs (6 atoms, 240 k-points): from 5 s (1 step) to 18 s (3 steps) on 16 vCPUs, summing to 86 s.", "r²SCAN+rVV10 single point with band energies, 3 runs (6 atoms, 144 k-points): from 11 s (bands at 55 k-points) to 13 s (bands at 64 k-points) on 4 vCPUs (AMD EPYC), summing to 36 s.", "Together these used 25 vCPU-minutes."]}}